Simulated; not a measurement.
{"formula": "MnPd3Pt4", "space_group": "C2/m", "property": "orbital make-up of the electronic states", "method": {"name": "r²SCAN, with Löwdin's projections of the states", "program": "our DFT code", "known_error": "In our tests on 61 crystals, our DFT code and VASP agreed within 0.05 eV on a centre and 1 point on a share nine times in ten, but another choice of orbitals often changes a share by 10 to 60% of itself, and typically moves a centre by 0.1 eV, or by 0.3 for an early metal's d and 0.7 for a metal's p."}, "notes": ["Our DFT code projects the states on free atoms' orbitals, made orthogonal by Löwdin's method, and our own script averages over energy, so counts and shares are approximate.", "A shell's centre is the mean energy of the middle 80% of its filled states, over all its element's atoms, and its marks are the means around their 10% and 90% points. Its count includes its share of the bonds, so a formally empty shell has one too.", "Energies are from the Fermi level, and states are counted down to −12 eV. A shell may have gaps between its marks, so its centre is a mean and needn't be a level. Weight in a distant band can pull a mark far out, and the centre too.", "Densities of states are of both spins, and are converged to about 5%, except beside narrow peaks and in dips. Those at the Fermi level are averaged over about 0.1 eV, so beside a steep edge they take in its tail.", "The rest of the states lies in shells that aren't named, such as most elements' outer s, or in no orbital, as between the atoms. Most metals' empty p shells aren't projected on, so their neighbours' counts and shares take in part of that weight.", "These states are calculated without spin–orbit coupling, which would split Pt 5d.", "The remaining notes are on the crystal's structure and ground state.", "r²SCAN can give a metal moments that are too large, or that the real one lacks, and can choose the wrong order."], "caution": "The crystal's structure or ground state is in some doubt; see the notes after the results.", "values": {"filled_shells": {"Mn 3d": {"electrons_per_atom": 5.4, "centre_eV": -3.1, "lower_mark_eV": -5.1, "upper_mark_eV": -1.1}, "Pd 4d": {"electrons_per_atom": 9.3, "centre_eV": -2.69, "lower_mark_eV": -5.1, "upper_mark_eV": -0.6}, "Pt 5d": {"electrons_per_atom": 9.0, "centre_eV": -3.33, "lower_mark_eV": -5.7, "upper_mark_eV": -0.7}}, "states_at_the_fermi_level_per_eV_per_atom": 1.36, "mean_states_per_eV_per_atom_in_ranges_from_the_fermi_level": {"−1.5 to 0 eV": 1.37, "−0.3 to 0 eV": 1.4, "0 to 0.3 eV": 0.93, "0 to 1.5 eV": 0.46}, "shares_at_the_fermi_level_percent": {"Pt 5d": 49, "Pd 4d": 43, "Mn 3d": 2, "the rest": 6}, "states_at_the_fermi_level_per_eV_per_atom_of_its_element": {"Mn 3d": 0.18, "Pd 4d": 1.58, "Pt 5d": 1.35}}, "structure": {"cell": {"a": 18.252, "b": 2.775, "c": 4.757, "beta": 94.87}, "sites": [["Mn", "2a", 0, 0, 0], ["Pd", "2d", 0, 0.5, 0.5], ["Pd", "4i", 0.2512, 0, 0.751], ["Pt", "4i", 0.1234, 0, 0.3765], ["Pt", "4i", 0.3782, 0, 0.1226]], "relaxed_in": "r²SCAN", "starting_structure": "a calculated one from the Alexandria database"}, "ground_state": {"method": "r²SCAN", "program": "our DFT code", "energy_above_hull_meV_per_atom": 26, "magnetic_order": "antiferromagnetic"}, "notes_on_the_results": {"notes": ["Within 1.5 eV of the Fermi level the density of states, per eV and atom and averaged over about 0.1 eV, is highest (1.51) at −1.40 eV. Within 1.5 eV of the Fermi level it is lowest (0.30) at +0.70 eV.", "The remaining notes are on the crystal's structure and ground state.", "Another structure of this formula, one from Alexandria in space group I4/mmm, lies 20 meV per atom below the crystal."]}, "run_times": {"this_property": ["Our DFT code, r²SCAN single point with density of states (16 atoms, 224 k-points, 1,344-point k-mesh for the density of states, spin-polarised): 3.8 min on 16 vCPUs (AMD EPYC)."]}}